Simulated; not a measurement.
{"formula": "NiNb2O6", "space_group": "Pbcn", "property": "relaxed structure and ground state", "method": {"name": "PBE0", "program": "dft", "in_general": "The crystal is relaxed with density functional theory in a plane-wave PAW code, using PBE0, a hybrid functional with a quarter of exact exchange, with spin. DFT starts from a learned potential's guess (PET-MAD or PET-OMat) where that lies near the starting structure, and from the starting structure too where the guess goes far. A few collinear magnetic orders are tried wherever a moment survives, and the relaxation keeps the starting symmetry unless such an order lowers it. All this is at 0 K, for perfectly ordered crystals, without zero-point energy, spin–orbit coupling, a Hubbard U or long-range dispersion forces. Here r²SCAN relaxes each crystal first and searches its magnetic orders. PBE0 then relaxes it again on a coarser k-mesh, and its energy is corrected to the usual mesh by the change that r²SCAN shows between the two. In HSE06, where we tested it, that leaves an error of about 2 meV per atom in an insulator, and up to 20 in a metal. Where both functionals give a crystal no moments and a gap of over 0.15 eV, and r²SCAN shows that the coarser mesh displaces its structure, that is corrected in the same way.", "caveats": ["Elemental Ni's magnetic order and energy are in doubt, since its d orbitals have several states. In our tests in HSE06, a ferromagnet of lower symmetry lay 0.05 eV per atom below the cubic one that was compared."]}, "notes": ["Elemental Ni's magnetic order and energy are in doubt, since its d orbitals have several states. In our tests in HSE06, a ferromagnet of lower symmetry lay 0.05 eV per atom below the cubic one that was compared."], "structure": {"cell": {"a": 14.062, "b": 5.694, "c": 5.009}, "sites": [["Ni", "4c", 0, 0.1543, 0.25], ["Nb", "8d", 0.1592, 0.3182, 0.7478], ["O", "8d", 0.0788, 0.1176, 0.9097], ["O", "8d", 0.0955, 0.3929, 0.4243], ["O", "8d", 0.2441, 0.3751, 0.078]], "relaxed_in": "PBE0", "starting_structure": "a measured one from the Crystallography Open Database", "before_relaxation": {"space_group": "Pbcn", "cell": {"a": 14.032, "b": 5.687, "c": 5.033}, "sites": [["Ni", "4c", 0, 0.1554, 0.25], ["Nb", "8d", 0.1591, 0.319, 0.745], ["O", "8d", 0.079, 0.117, 0.912], ["O", "8d", 0.094, 0.391, 0.425], ["O", "8d", 0.243, 0.378, 0.078]]}}, "values": {"volume_Å3_per_atom": 11.14, "density_g_per_cm3": 5.64, "formation_energy_eV_per_atom": -2.526, "band_gap_eV": 5.04, "least_direct_gap_eV": 5.34, "magnetic_order": "ferromagnetic", "net_spin_moment_μB_per_formula_unit": 2.0, "largest_atomic_spin_moment_μB": 1.72}, "measured": ["Measured at an unlisted temperature: a = 14.032 Å, b = 5.687 Å and c = 5.033 Å (Wichmann and Müller-Buschbaum, Zeitschrift für anorganische und allgemeine Chemie, 1983; COD 2002316). The relaxed volume is 0.1% smaller. In the measured cell, the relaxed fractional coordinates put every atom within 0.03 Å of its measured place."], "notes_on_the_results": {"notes": ["Relaxed NiNb₂O₆: space group Pbcn, 36 atoms in the primitive cell, 11.14 Å³ per atom, 5.64 g/cm³", "Neighbours: Ni has 6 O (2 at 2.04, 2 at 2.07 and 2 at 2.10 Å) [NiO₆ octahedron, angles 83 to 99°]. Nb has 6 O at 1.80 to 2.28 Å [NbO₆ octahedron, uneven bonds, angles 76 to 106°]. O1 has 1 Nb at 1.80 Å and 2 Ni at 2.04 and 2.07 Å. O2 has 2 Nb at 1.90 and 2.07 Å and 1 Ni at 2.10 Å. O3 has 3 Nb (1 at 1.95, 1 at 2.07 and 1 at 2.28 Å). The shortest Ni–Ni distance is 3.06 Å, Nb–Nb 3.25 Å and Ni–Nb 3.48 Å.", "Formation energy: −2.526 eV per atom, from fcc Ni (space group Fm-3m, antiferromagnetic in the lowest state that our search found in PBE0, unlike the real metal), bcc Nb (space group Im-3m) and O₂ molecules.", "Magnetism: undecided, since PBE0 can't rank its best parallel and opposed orders. The results here are for the one that is ferromagnetic, with a net moment of 2.00 μB per formula unit (μ₀M = 0.232 T). The moments within atomic spheres, whose radii are about 0.4 of each atom's shortest bond and so grow with it, are Ni 1.72, O1 0.05 μB. r²SCAN searched the magnetic orders from 12 collinear starts, and its best with opposed spins was then relaxed in PBE0 too. In PBE0 that lies 0.3 meV per Ni above parallel spins, which is too little to rank them. r²SCAN favours opposed spins, so an order that wasn't run in PBE0 may lie lower than either. So that difference isn't given as the energy between orders. In r²SCAN itself, the best order with opposed spins lies 0.3 meV per Ni below parallel spins.", "r²SCAN had relaxed the crystal to 11.12 Å³ per atom.", "Band gap (PBE0): 5.04 eV, from the top of the valence bands at a point near k = (0, 0, 0.33) in the majority spin to the bottom of the conduction bands at a point near k = (0, 0, 0.17) in the other. At their nearest, the two edges' k-points lie 0.21 Å⁻¹ apart. The least direct gap within one spin is 5.34 eV, at a point near k = (0, 0, 0.14). On this structure r²SCAN's gap is 2.51 eV, from a point near k = (0, 0.33, 0.17) to a point near k = (0, 0, 0.17), and its least direct gap within one spin is 2.53 eV. Here k is in the reciprocal axes of the conventional cell."]}, "run_times": {"this_calculation": ["The learned potential PET-OMat, first guess at the structure, which DFT may not use (36 atoms): 10 s on 4 vCPUs (AMD EPYC).", "r²SCAN single point, 10 runs: from 13 s (36 atoms, 6 k-points, spin-polarised) to 93 s (36 atoms, 18 k-points, spin-polarised, light settings) on 4 vCPUs, summing to 10 min.", "r²SCAN single point, 14 runs (spin-polarised): from 6 s (36 atoms, 18 k-points, light settings) to 2.4 min (72 atoms, 48 k-points) on 16 vCPUs, summing to 8.2 min.", "r²SCAN relaxation (36 atoms, 24 k-points, spin-polarised, 6 steps): 13 s on 16 vCPUs (AMD EPYC).", "PBE0 single point (36 atoms, 6 k-points, spin-polarised): 68 s on 16 vCPUs (Intel Xeon).", "PBE0 single point (72 atoms, 3 k-points, spin-polarised): 45 s on 32 vCPUs (Intel Xeon).", "PBEsol+U single point (36 atoms, 9 k-points, spin-polarised): 25 s on 4 vCPUs (Intel Xeon Platinum 8259CL).", "PBEsol+U single point (72 atoms, 9 k-points, spin-polarised): 20 s on 16 vCPUs (AMD EPYC).", "PBE0 single point (36 atoms, 6 k-points, spin-polarised): 4.6 min on 16 vCPUs (Intel Xeon).", "PBE0 single point (72 atoms, 3 k-points, spin-polarised): 15 min on 32 vCPUs (Intel Xeon).", "PBE0 relaxation (36 atoms, 6 k-points, spin-polarised, 6 steps): 3.2 min on 16 vCPUs (Intel Xeon).", "PBE0 relaxation (72 atoms, 3 k-points, spin-polarised, 6 steps): 6.2 min on 32 vCPUs (Intel Xeon).", "r²SCAN single point with band energies, 2 runs (36 atoms, 100 k-points, spin-polarised): 26 s (bands at 23 k-points) and 49 s (bands at 50 k-points) on 16 vCPUs.", "PBE0 single point with band energies (36 atoms, 18 k-points, bands at 3 k-points, spin-polarised): 96 s on 16 vCPUs (AMD EPYC).", "Together these used 18 vCPU-hours."]}}